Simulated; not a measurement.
{"formula": "C13H15ClN2O6", "space_group": "P2_1", "property": "relaxed structure and formation energy", "method": {"name": "r²SCAN+rVV10", "program": "dft", "known_error": "On molecular and organic crystals with hydrogen in our tests, none with a Hubbard U, it put 14 formation energies 0.1 eV per atom below their measured enthalpies, and made volumes 5% too small, on average. Its competing phases and elements may have used any of our builds. Put on one zero, their energies agreed within 0.13 meV per atom in nine of ten, but about one magnetic run in fifty ended in another state."}, "notes": ["The hull is built from a list of measured and predicted phases of these elements, in the same method. Most of those were relaxed by a learned potential and then loosely by DFT, which in a few left the potential's cell as it was.", "The formation energy leaves out zero-point energy, which matters with so much hydrogen, and in our tests those of compounds rich in N–H bonds lay 0.06 to 0.19 eV per atom below their measured enthalpies.", "The cohesive energy is relative to free atoms, and not to free molecules.", "An organic compound can lie far above the hull and still keep, since its bonds change only over high barriers.", "The groups are judged by their atoms' distances, and leave out bonds to metals.", "A label such as C1 counts that element's sites, in the structure's order.", "The formation energy is relative to graphite, H₂ molecules, O₂ molecules, N₂ molecules and Cl₂ molecules.", "Our list of phases has no other structure of this formula, so none was compared.", "In a crystal of molecules, the gap in r²SCAN+rVV10 was typically 35 to 45% narrower than by G₀W₀ in our tests."], "caution": "Some of these results are doubtful; see the notes after them.", "values": {"formation_energy_eV_per_atom": -0.325, "energy_above_hull_meV_per_atom": 309, "cohesive_energy_eV_per_atom": 4.74, "band_gap_eV": 2.17, "gap_is_direct": true, "least_direct_gap_eV": 2.17, "density_g_per_cm3": 1.58, "volume_Å3_per_atom": 9.4, "magnetic_order": "none", "covalent_groups_of_non_metals_per_formula_unit": {"C13H15ClN2O6": 1}, "dimensions_of_bonding": 0, "is_polar": true, "nearest_neighbours_Å": {"H–O": 0.99, "H–N": 1.02, "C–H": 1.08, "C–O": 1.21, "O–N": 1.22, "C–C": 1.38, "C–Cl": 1.73}, "neighbours": {"C1": "2 C at 1.38 and 1.41 Å (121° apart) and 1 Cl at 1.73 Å", "C2 and C10": "1 H at 1.08 Å and 2 C at 1.38 to 1.40 Å (C–C–C 120 to 122°)", "C3": "2 H at 1.09 Å (108° apart) and 2 C at 1.50 and 1.53 Å (C–C–C 113°)", "C4": "3 C (1 at 1.38, 1 at 1.40 and 1 at 1.50 Å)", "C5": "1 H at 1.09 Å, 1 N at 1.44 Å and 2 C at 1.53 Å", "C6": "1 O at 1.32 Å and 2 C at 1.41 Å", "C7": "2 O at 1.21 and 1.34 Å (125° apart) and 1 C at 1.53 Å", "C8 and C13": "3 H at 1.09 Å and 1 C at 1.50 to 1.51 Å", "C9": "1 O at 1.24 Å, 1 N at 1.35 Å and 1 C at 1.50 Å", "C11": "2 C at 1.40 and 1.41 Å and 1 N at 1.43 Å", "C12": "2 H at 1.09 Å (109° apart), 1 O at 1.46 Å and 1 C at 1.51 Å (O–C–C 109°)", "H1, H3, H4, H5, H6, H7, H8, H9, H11, H12, H13, H14 and H15": "1 C at 1.08 to 1.09 Å", "H2": "1 N at 1.02 Å, facing 1 O at 1.92 Å (N–H···O 163°)", "H10": "1 O at 0.99 Å, facing 1 O at 1.67 Å (O–H···O 144°)", "O1 and O6": "1 C at 1.21 to 1.24 Å", "O2": "1 H at 0.99 Å and 1 C at 1.32 Å", "O3": "2 C at 1.34 and 1.46 Å (118° apart)", "O4 and O5": "1 N at 1.22 to 1.26 Å", "N1": "1 H at 1.02 Å and 2 C at 1.35 and 1.44 Å (C–N–C 121°)", "N2": "2 O at 1.22 and 1.26 Å (122° apart) and 1 C at 1.43 Å", "Cl": "1 C at 1.73 Å"}, "lowest_mixture_of_other_formulas": [{"formula": "C", "share_of_atoms": 0.324}, {"formula": "NH4HCO3", "space_group": "Pccn", "share_of_atoms": 0.27, "formation_energy_eV_per_atom": -0.965, "structure_is_from": "the Materials Project"}, {"formula": "H2O", "space_group": "R-3", "share_of_atoms": 0.243, "formation_energy_eV_per_atom": -1.067, "structure_is_from": "the Materials Project"}, {"formula": "NH4Cl", "space_group": "P-43m", "share_of_atoms": 0.162, "formation_energy_eV_per_atom": -0.706, "structure_is_from": "the Materials Project"}], "energy_above_that_mixture_meV_per_atom": 309}, "structure": {"cell": {"a": 5.069, "b": 10.542, "c": 13.022, "beta": 92.07}, "sites": [["C", "2a", 0.0385, -0.0048, 0.0631], ["C", "2a", 0.0667, 0.9556, 0.9633], ["C", "2a", 0.0704, 0.4472, 0.2236], ["C", "2a", 0.098, 0.5004, 0.1175], ["C", "2a", 0.1687, 0, 0.7215], ["C", "2a", 0.1581, 0.5826, 0.9115], ["C", "2a", 0.2328, 0.9147, 0.6308], ["C", "2a", 0.2573, 0.3418, 0.6424], ["C", "2a", 0.3258, 0.2067, 0.6681], ["C", "2a", 0.2895, 0.5878, 0.0953], ["C", "2a", 0.3224, 0.6267, 0.994], ["C", "2a", 0.4014, 0.7077, 0.5924], ["C", "2a", 0.3022, 0.1953, 0.4022], ["H", "2a", 0.0585, 0.3523, 0.6087], ["H", "2a", 0.0655, 0.6609, 0.3179], ["H", "2a", 0.0494, 0.3445, 0.2177], ["H", "2a", 0.2185, 0.887, 0.9472], ["H", "2a", 0.3029, 0.6211, 0.6161], ["H", "2a", 0.2683, 0.3973, 0.7134], ["H", "2a", 0.2479, 0.4667, 0.2708], ["H", "2a", 0.2105, 0.2844, 0.4244], ["H", "2a", 0.3409, 0.9951, 0.7742], ["H", "2a", 0.3284, 0.6779, 0.8129], ["H", "2a", 0.4022, 0.3795, 0.5906], ["H", "2a", 0.3256, 0.7351, 0.5163], ["H", "2a", 0.2414, 0.1211, 0.4547], ["H", "2a", 0.4167, 0.6279, 0.1551], ["H", "2a", 0.231, 0.1701, 0.3247], ["O", "2a", 0.2017, 0.9422, 0.5412], ["O", "2a", 0.1795, 0.6171, 0.8144], ["O", "2a", 0.3247, 0.8037, 0.6663], ["O", "2a", 0.3132, 0.2427, 0.9542], ["O", "2a", 0.4339, 0.2479, 0.1155], ["O", "2a", 0.5566, 0.1678, 0.6717], ["N", "2a", 0.124, 0.1299, 0.6911], ["N", "2a", 0.4627, 0.2104, 0.025], ["Cl", "2a", 0.237, 0.9331, 0.1612]], "relaxed_in": "r²SCAN+rVV10", "before_relaxation": {"source": "a measured one from the Crystallography Open Database", "space_group": "P2_1", "cell": {"a": 5.151, "b": 10.676, "c": 13.285, "beta": 93.69}, "sites": [["C", "2a", 0.0416, 0, 0.0618], ["C", "2a", 0.055, 0.959, 0.9641], ["C", "2a", 0.1044, 0.4506, 0.2185], ["C", "2a", 0.1194, 0.5022, 0.1135], ["C", "2a", 0.1228, 0.0055, 0.7261], ["C", "2a", 0.144, 0.5865, 0.9111], ["C", "2a", 0.1588, 0.9295, 0.6304], ["C", "2a", 0.2054, 0.3444, 0.6564], ["C", "2a", 0.2738, 0.2122, 0.6804], ["C", "2a", 0.3039, 0.5888, 0.0896], ["C", "2a", 0.3183, 0.6282, 0.9902], ["C", "2a", 0.3353, 0.7385, 0.5704], ["C", "2a", 0.4223, 0.1686, 0.4011], ["H", "2a", 0.0178, 0.3509, 0.6395], ["H", "2a", 0.068, 0.6687, 0.297], ["H", "2a", 0.0847, 0.3585, 0.2146], ["H", "2a", 0.1853, 0.9002, 0.949], ["H", "2a", 0.1881, 0.6796, 0.5586], ["H", "2a", 0.2528, 0.3973, 0.7151], ["H", "2a", 0.2695, 0.4689, 0.2581], ["H", "2a", 0.2774, 0.2276, 0.3908], ["H", "2a", 0.2851, 0.9982, 0.7713], ["H", "2a", 0.292, 0.6747, 0.83], ["H", "2a", 0.3002, 0.3724, 0.5989], ["H", "2a", 0.3553, 0.7866, 0.5077], ["H", "2a", 0.3858, 0.1099, 0.4551], ["H", "2a", 0.4214, 0.6216, 0.141], ["H", "2a", 0.4435, 0.122, 0.3386], ["O", "2a", 0.0818, 0.9611, 0.5472], ["O", "2a", 0.1456, 0.6213, 0.814], ["O", "2a", 0.2852, 0.8238, 0.6536], ["O", "2a", 0.3209, 0.2457, 0.9648], ["O", "2a", 0.4633, 0.2534, 0.1192], ["O", "2a", 0.4998, 0.1729, 0.681], ["N", "2a", 0.078, 0.1369, 0.7035], ["N", "2a", 0.4706, 0.2159, 0.0303], ["Cl", "2a", 0.26, 0.939, 0.1551]]}}, "measured": ["The calculation began from the structure of COD 2236269 (Mutahi et al., Acta Crystallographica E, 2012, doi:10.1107/S1600536812036380)."], "notes_on_the_results": {"notes": ["DFT reaches this structure both by itself and after a learned potential has taken the relaxation's first steps. No distortion of lower symmetry was looked for, except any that an order of spins or orbitals brings, so the crystal may be unstable against one.", "The crystal's relaxation moved far from the starting structure.", "The strongest bonds, judged by their lengths, form separate C₁₃H₁₅O₆N₂Cl groups, and the shortest contact between those is H–O at 1.92 Å. Between atoms other than H it is O–O at 2.87 Å.", "No moments survive from a start with parallel spins.", "The band gap is direct, at Γ. The conduction bands are as low at the zone-boundary point k = (0, 0, 0.5), to within 0.01 eV. Here k is in the reciprocal axes of the conventional cell."]}, "run_times": {"relaxation_and_ground_state": ["The learned potential PET-MAD, first guess at the structure, which DFT may not use (74 atoms): 46 s on 4 vCPUs (Intel Xeon).", "r²SCAN+rVV10 single point, 2 runs (74 atoms, 16 k-points, spin-polarised): 28 to 34 s each on 16 vCPUs (Intel Xeon).", "r²SCAN+rVV10 relaxation, 3 runs (74 atoms): from 59 s (8 k-points, 19 steps) to 1.7 min (16 k-points, 20 steps) on 16 vCPUs (Intel Xeon), summing to 3.7 min.", "r²SCAN+rVV10 single point with band energies, 2 runs (74 atoms, 16 k-points): 27 s (bands at 10 k-points) and 53 s (bands at 55 k-points) on 16 vCPUs (Intel Xeon).", "Together these used 1.7 vCPU-hours."]}}